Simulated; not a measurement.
{"formula": "Zn4InSn", "space_group": "F-43m", "property": "electric field gradients and quadrupole couplings", "method": {"name": "r²SCAN", "program": "dft", "known_error": "In our tests on 74 crystals, 83 quadrupole couplings of various elements lay typically 10% from the measured ones, and within 25% four times in five, though small ones can be far off."}, "notes": ["The gradients are for atoms at rest. Vzz is the tensor's principal value of largest size. A coupling is the size of eQVzz/h, for the isotope's tabulated quadrupole moment Q (Stone, IAEA, INDC(NDS)-0833, 2021).", "Spin–orbit coupling is left out, which can move the gradients at and beside In and Sn. In our tests it moved some heavy elements' by next to nothing, and Bi's in Bi₂Se₃ by over half.", "The remaining notes are on the crystal's structure and ground state.", "r²SCAN puts grey tin, the reference for Sn, about 0.1 eV per atom too far below white tin, the metal (against the real difference in Mehl et al., arXiv:2010.07168). So a metal's formation energy can be about 0.1 eV too high for each Sn atom, as our fit to measured intermetallics also finds, with a wide scatter. That changes its energy above the hull only where elemental Sn is a competing phase."], "values": {"sites": {"Zn": {"Vzz_1e21_V_per_m2": -2.79, "asymmetry": 0.0, "Vzz_axis": "along ⟨111⟩", "isotope": "67Zn", "quadrupole_coupling_size_MHz": 8.24, "highest_NQR_line_MHz": 2.47}, "In": {"Vzz_1e21_V_per_m2": 0.0}, "Sn": {"Vzz_1e21_V_per_m2": 0.0}}}, "structure": {"cell": {"a": 7.616}, "sites": [["Zn", "16e", 0.6254, 0.6254, 0.6254], ["In", "4a", 0, 0, 0], ["Sn", "4c", 0.25, 0.25, 0.25]], "relaxed_in": "r²SCAN", "starting_structure": "a calculated one from the Alexandria database"}, "ground_state": {"method": "r²SCAN", "program": "dft", "energy_above_hull_meV_per_atom": 154, "magnetic_order": "none"}, "notes_on_the_results": {"notes": ["Among the atoms of Zn, Vzz lies along 4 different directions."]}, "run_times": {"this_property": ["r²SCAN single point with electric field gradients, 2 runs (6 atoms): 13 s (12×12×12 k-mesh) and 21 s (15×15×15 k-mesh) on 4 vCPUs (AMD EPYC)."]}}